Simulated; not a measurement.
{"formula": "InSb3S6", "space_group": "P2_1/m", "property": "Seebeck coefficient against doping and temperature", "of": {"carriers": "holes"}, "method": {"name": "Boltzmann equation at a constant relaxation time, on HSE06's bands with spin–orbit coupling, as our own script fitted them to its levels and r²SCAN's", "program": "The DFT code and BoltzTraP2 26.3.1", "known_error": "In our only tests with gaps over 1 eV in r²SCAN, on three oxides and TiCoSb, whose gaps reach 2.2 eV, it fell short of all 14 measured coefficients, typically by a third. Our checks add no k-points between the lines that a note describes, so a value can occasionally be off by several times what they show, above all where many bands cross near an edge, as in a supercell."}, "notes": ["Each mass is that of one parabolic band with as many holes and the same conductivity or Seebeck coefficient.", "The values without an axis are for grains of all orientations side by side. In so low a symmetry the axes are the conductivity's principal ones, which are found anew at each doping and temperature.", "While one sign of carrier conducts, the coefficient depends on how the relaxation time changes with energy, and not on its length. The second set of values has scattering in proportion to the density of states, which in doped crystals missed measurements by more, nearly always falling short, and sometimes had the wrong sign.", "The highest power factor is sought among the dopings of 10¹⁷ to 10²¹ per cm³ that give the coefficient the carriers' own sign, and leave the Fermi level within 0.5 eV of the gap.", "Doping only moves the Fermi level in the static crystal's bands, which is crude at 10²¹ per cm³. Phonon drag and polarons are left out, and whether the crystal can be so doped or so heated isn't calculated.", "The remaining notes are on the crystal's structure and ground state.", "The gap in r²SCAN+rVV10 is typically 20 to 30% too narrow, by our tests."], "structure": {"cell": {"a": 12.281, "b": 3.746, "c": 12.401, "beta": 104.09}, "sites": [["In", "2e", 0.055, 0.25, 0.2737], ["Sb", "2e", 0.2428, 0.25, 0.5917], ["Sb", "2e", 0.5589, 0.25, 0.1437], ["Sb", "2e", 0.8386, 0.25, 0.9449], ["S", "2e", 0.0228, 0.25, 0.8869], ["S", "2e", 0.2344, 0.25, 0.1989], ["S", "2e", 0.2786, 0.25, 0.8033], ["S", "2e", 0.5981, 0.25, 0.9575], ["S", "2e", 0.6254, 0.25, 0.4225], ["S", "2e", 0.9477, 0.25, 0.5994]], "relaxed_in": "r²SCAN+rVV10", "starting_structure": "a calculated one from the Alexandria database"}, "values": {"net_doping_per_cm3": [1e+18, 1e+19, 1e+20, 1e+21], "seebeck_coefficient_microvolt_per_K": {"300 K": [619, 421, 226, 56], "600 K": [688, 490, 292, 108], "900 K": [729, 531, 333, 143]}, "seebeck_coefficient_with_scattering_by_density_of_states_microvolt_per_K": {"300 K": [586, 388, 198, 32], "600 K": [662, 463, 267, 91], "900 K": [709, 511, 314, 132]}, "seebeck_coefficient_by_axis_microvolt_per_K": {"best conducting": {"300 K": [635, 437, 241, 63], "600 K": [702, 503, 306, 117], "900 K": [741, 543, 345, 152]}, "second": {"300 K": [598, 400, 204, 43], "600 K": [663, 465, 267, 81], "900 K": [699, 500, 302, 111]}, "third": {"300 K": [617, 418, 221, 45], "600 K": [687, 489, 292, 120], "900 K": [738, 540, 343, 155]}}, "conductivity_over_relaxation_time_1e18_per_ohm_m_s": {"300 K": [0.022, 0.22, 2.2, 17], "600 K": [0.018, 0.18, 1.8, 15], "900 K": [0.016, 0.16, 1.6, 14]}, "conductivity_over_relaxation_time_by_axis_1e18_per_ohm_m_s": {"best conducting": {"300 K": [0.035, 0.35, 3.5, 32], "600 K": [0.033, 0.32, 3.2, 29], "900 K": [0.03, 0.3, 3.0, 27]}, "second": {"300 K": [0.025, 0.25, 2.3, 14], "600 K": [0.017, 0.17, 1.7, 12], "900 K": [0.013, 0.13, 1.3, 9.9]}, "third": {"300 K": [0.0065, 0.065, 0.64, 4.2], "600 K": [0.0052, 0.052, 0.51, 4.1], "900 K": [0.0046, 0.046, 0.46, 4.1]}}, "undoped_seebeck_coefficient_microvolt_per_K": {"900 K": -420}, "undoped_seebeck_coefficient_with_scattering_by_density_of_states_microvolt_per_K": {"900 K": -864}, "undoped_seebeck_coefficient_by_axis_microvolt_per_K": {"best conducting": {"900 K": -591}, "second": {"900 K": 780}, "third": {"900 K": 217}}, "undoped_conductivity_over_relaxation_time_1e18_per_ohm_m_s": {"900 K": 0.00029}, "undoped_conductivity_over_relaxation_time_by_axis_1e18_per_ohm_m_s": {"best conducting": {"900 K": 0.00075}, "second": {"900 K": 8.3e-05}, "third": {"900 K": 4.4e-05}}, "undoped_carriers_of_each_sign_per_cm3": {"900 K": 5300000000000000.0}, "fermi_level_below_the_valence_band_top_eV": {"300 K": [-0.13, -0.07, 0.0, 0.12], "600 K": [-0.3, -0.18, -0.06, 0.11], "900 K": [-0.5, -0.32, -0.14, 0.08]}, "conductivity_mass_in_electron_masses": {"300 K": [1.3, 1.3, 1.3, 1.7], "600 K": [1.5, 1.5, 1.6, 1.9], "900 K": [1.8, 1.8, 1.8, 2.0]}, "seebeck_mass_in_electron_masses": {"300 K": [2.6, 2.6, 2.6, 1.9], "600 K": [2.3, 2.3, 2.2, 2.0], "900 K": [2.1, 2.1, 2.0, 1.9]}, "highest_power_factor_over_relaxation_time_1e10_W_per_m_K2_s": {"300 K": 12, "600 K": 21, "900 K": 29}, "doping_at_that_power_factor_per_cm3": {"300 K": 2e+20, "600 K": 4e+20, "900 K": 7e+20}, "seebeck_coefficient_at_that_power_factor_microvolt_per_K": {"300 K": 170, "600 K": 174, "900 K": 176}, "gap_of_these_bands_eV": 1.73}, "ground_state": {"method": "r²SCAN+rVV10", "program": "dft", "energy_above_hull_meV_per_atom": 104, "magnetic_order": "none"}, "notes_on_the_results": {"notes": ["The bands are r²SCAN's, corrected by a fit to HSE06's own levels at 36 k-points. Near the edges the fit misses a point that is left out of it by about 4 meV, on average.", "The bands have a gap of 1.73 eV, against a gap of 1.31 eV in r²SCAN with spin–orbit coupling.", "The sums count the calculated bands' states within 1.2 eV of the band edges, with BoltzTraP2's limit on the Fermi function's argument (fd._FD_XMAX) set to 60. For the second set, our script finds the mean squared velocity at each energy in bins of 0.005 meV, on up to eight randomly shifted k-meshes.", "BoltzTraP2 interpolated the bands from 996 k-points that symmetry leaves distinct, and misses further points near the edges by about 1 meV. The crystal's lattice planes lie up to 12.0 Å apart, so each k-point near a band edge was put on a line of 16 across the zone, at right angles to those planes. As a check, the sums were repeated with lines of half as many, and with a Fourier series that is smoother from one line to the next, each time with other random shifts. That changes the given tables of Seebeck coefficients and conductivities by 1% or less, with a coefficient's size taken as at least 86 μV/K and at most 500.", "The undoped values hang on the gap, and the coefficient above all on the assumption that electrons and holes have the same relaxation time. At 900 K they hold only for a perfect crystal, since a real one's defects can outnumber so few carriers. At 300 and 600 K so few carriers cross the gap that they aren't given."]}, "run_times": {"this_property": ["r²SCAN single point (20 atoms, 18 k-points): 16 s on 4 vCPUs (AMD EPYC).", "r²SCAN single point (20 atoms, 72 k-points): 11 s on 16 vCPUs (AMD EPYC).", "r²SCAN single point with band energies, 3 runs (20 atoms, 18 k-points): from 10 s (bands at 26 k-points) to 15 s (bands at 73 k-points) on 16 vCPUs (AMD EPYC), summing to 38 s.", "r²SCAN+SOC single point with band energies, 8 runs (20 atoms, 18 k-points): from 16 s (bands at 4 k-points) to 85 s (bands at 65 k-points) on 16 vCPUs (AMD EPYC), summing to 6.5 min.", "Gaussian-process model of a hybrid's correction to the bands, 3 runs: 1 to 2 s each on 4 vCPUs (AMD EPYC), summing to 5 s.", "HSE06+SOC single point with band energies, 5 runs (20 atoms, 15 k-points, bands at 6 k-points, light settings): 99 s to 2.0 min each on 32 vCPUs (AMD EPYC), summing to 8.8 min.", "r²SCAN+SOC single point with band energies, 10 runs (20 atoms, 18 k-points): from 92 s to 7.0 min (both of those: bands at 75 k-points) on 16 vCPUs (Intel Xeon), summing to 27 min.", "BoltzTraP2, band interpolation and Boltzmann transport, 3 runs (20 atoms, 16 bands): from 9 s (504 irreducible k-points) to 19 s (996 irreducible k-points) on 4 vCPUs, summing to 43 s.", "Together these used 14 vCPU-hours."]}}